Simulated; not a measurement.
{"formula": "CaLaBr4", "space_group": "C2/c", "property": "band gap", "method": {"name": "HSE06, without phonons or spin–orbit coupling", "program": "dft", "known_error": "In our tests HSE06 closed several narrow gaps, of up to 0.3 eV, and an optical one of 0.75 eV. A zero can also be false where the real crystal has a lower symmetry."}, "notes": ["The calculation keeps the crystal's symmetry, so it could miss a gap that needs orbitals or charges to order, or atoms to pair."], "caution": "The crystal's structure or ground state is in some doubt; see the notes after the results.", "structure": {"cell": {"a": 9.447, "b": 13.463, "c": 7.033, "beta": 126.67}, "sites": [["Ca", "4e", 0, 0.1353, 0.25], ["La", "4e", 0, 0.5048, 0.25], ["Br", "8f", 0.1314, 0.3189, 0.5889], ["Br", "8f", 0.1846, 0.0627, 0.7453]], "relaxed_in": "r²SCAN+rVV10", "starting_structure": "a calculated one from the Alexandria database"}, "values": {"band_gap_eV": 0.0}, "ground_state": {"method": "r²SCAN+rVV10", "program": "dft", "energy_above_hull_meV_per_atom": 23, "band_gap_eV": 0.0, "magnetic_order": "none"}, "notes_on_the_results": {"notes": ["The valence and conduction bands overlap, by at least 0.08 eV.", "The remaining notes are on the crystal's structure and ground state.", "The ground state's bands, in r²SCAN+rVV10, touch or overlap only slightly, and that functional can close a real gap."]}, "run_times": {"this_property": ["HSE06 single point with band energies (12 atoms, 40 k-points, bands at 7 k-points): 19 s on 16 vCPUs (AMD EPYC)."]}}